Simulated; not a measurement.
{"formula": "Y3Fe2Ga9", "space_group": "Immm", "property": "orbital make-up of the electronic states", "method": {"name": "r²SCAN, with Löwdin's projections of the states", "program": "our DFT code", "known_error": "In our tests on 61 crystals, our DFT code and VASP agreed within 0.05 eV on a centre and 1 point on a share nine times in ten, but another choice of orbitals often changes a share by 10 to 60% of itself, and typically moves a centre by 0.1 eV, or by 0.3 for an early metal's d and 0.7 for a metal's p."}, "notes": ["Our DFT code projects the states on free atoms' orbitals, made orthogonal by Löwdin's method, and our own script averages over energy, so counts and shares are approximate.", "A shell's centre is the mean energy of the middle 80% of its filled states, over all its element's atoms, and its marks are the means around their 10% and 90% points. Its count includes its share of the bonds, so a formally empty shell has one too.", "Energies are from the Fermi level, and states are counted down to −12 eV, or −17 for Y 4d, Ga 4s and Ga 4p. A shell may have gaps between its marks, so its centre is a mean and needn't be a level. Weight in a distant band can pull a mark far out, and the centre too.", "Densities of states are of both spins, and are converged to about 5%, except beside narrow peaks and in dips. Those at the Fermi level are averaged over about 0.1 eV, so beside a steep edge they take in its tail.", "The rest of the states lies in shells that aren't named, such as most elements' outer s, or in no orbital, as between the atoms. Most metals' empty p shells aren't projected on, so their neighbours' counts and shares take in part of that weight.", "The d shell of Y is wide enough to take in part of the neighbours' states, so its weight in the filled states and at the Fermi level can be too high.", "The remaining notes are on the crystal's structure and ground state.", "r²SCAN puts the magnetic metals Cr, Fe and Co too low in energy beside many of their compounds, so one that has been made can seem unstable, most of all where that element is among its competing phases.", "r²SCAN can give a metal moments that are too large, or that the real one lacks, and can choose the wrong order."], "values": {"filled_shells": {"Y 4d": {"electrons_per_atom": 2.2, "centre_eV": -2.62, "lower_mark_eV": -7.5, "upper_mark_eV": -0.5}, "Fe 3d": {"electrons_per_atom": 6.8, "centre_eV": -2.25, "lower_mark_eV": -3.9, "upper_mark_eV": -0.6}, "Ga 4s": {"electrons_per_atom": 1.0, "centre_eV": -7.2, "lower_mark_eV": -10.1, "upper_mark_eV": -2.9}, "Ga 4p": {"electrons_per_atom": 2.3, "centre_eV": -3.6, "lower_mark_eV": -8.2, "upper_mark_eV": -1.0}}, "states_at_the_fermi_level_per_eV_per_atom": 0.31, "mean_states_per_eV_per_atom_in_ranges_from_the_fermi_level": {"−1.5 to 0 eV": 0.51, "−0.3 to 0 eV": 0.3, "0 to 0.3 eV": 0.31, "0 to 1.5 eV": 0.4}, "shares_at_the_fermi_level_percent": {"Ga 4p": 31, "Fe 3d": 30, "Y 4d": 29, "Ga 4s": 5, "the rest": 4}, "states_at_the_fermi_level_per_eV_per_atom_of_its_element": {"Y 4d": 0.42, "Fe 3d": 0.64, "Ga 4s": 0.025, "Ga 4p": 0.15}}, "structure": {"cell": {"a": 4.202, "b": 9.435, "c": 12.405}, "sites": [["Y", "2a", 0, 0, 0], ["Y", "4i", 0, 0, 0.3074], ["Fe", "4h", 0, 0.1919, 0.5], ["Ga", "2d", 0.5, 0, 0.5], ["Ga", "8l", 0, 0.2831, 0.1305], ["Ga", "8l", 0, 0.3635, 0.3454]], "relaxed_in": "r²SCAN", "starting_structure": "a calculated one from the Alexandria database"}, "ground_state": {"method": "r²SCAN", "program": "our DFT code", "energy_above_hull_meV_per_atom": 33, "magnetic_order": "antiferromagnetic"}, "notes_on_the_results": {"notes": ["Within 1.5 eV of the Fermi level the density of states, per eV and atom and averaged over about 0.1 eV, is highest (0.67) at −1.15 eV. Within 1.5 eV of the Fermi level it is lowest (0.28) at +0.10 eV."]}, "run_times": {"this_property": ["Our DFT code, r²SCAN single point with density of states (28 atoms, 108 k-points, 672-point k-mesh for the density of states, spin-polarised): 3.3 min on 16 vCPUs (AMD EPYC)."]}}